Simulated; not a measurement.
{"material": "Pm-3m LaMg(110) on Cmcm ZrGe₂(021)", "family": "joints between two conductors", "design": {"substrate": "ZrGe2", "film": "LaMg", "fit": 1}, "method": "One abrupt interface between two stoichiometric slabs in vacuum, at 0 K, with the film strained to the substrate. Indices are on the axes of each space group's standard setting. Each crystal was relaxed beforehand in r²SCAN+rVV10 in VASP. The learned potential PET-MAD ranked its faces and endings, and with D3 chose the arrangement, and but for magnetic metals and some other magnets set the film's thinning and inner displacements and each slab's far face, which DFT holds as they are. r²SCAN+rVV10 in our DFT code (PAW, 480 eV, dipole correction) relaxed up to 6 Å on each side of the interface, and the same atoms of each slab alone, for up to three pairs of endings. The values are those of the pair with the highest work of separation less the cost of its two cuts, which is the potential's less what the bare slabs gain in DFT.", "check_against_measurements": {"summary": "The works were compared with published values for 30 pairs. The 6 pairs of solid elements, whose values rest on estimated surface energies, were 0.27 J/m² off (root mean square), but the 24 of a metal on a carbide, nitride or boride, mostly measured as liquid drops and then raised by 28% (the median by which the solid metals' calculated surface energies exceed their liquids' measured surface tensions), were 1.3 J/m² too high on average, and their differences hardly beat predicting none (1.15 against 1.26 J/m²). The work functions of 41 faces, nearly all of elements, were 0.31 eV off, and 0.11 eV too low on average. Works between other compounds, and the distance, are unchecked. About a fifth of the library was added after this comparison: most of its magnets, ordered alloys and semimetals, every crystal of over 24 atoms, and those with Pr, Nd or a noble gas.", "properties": {"work of separation": {"bar": "missed, with an error in a change of 1.18 J/m², against a bar of 0.45 and 1.44 for predicting no change", "least_change_taken_as_resolved": "1.45 J/m²"}, "contact potential": {"bar": "missed, with an error in a change of 0.41 eV, against a bar of 0.30 and 0.82 for predicting no change", "least_change_taken_as_resolved": "0.45 eV"}}}, "warnings": ["Nothing tests how far the two crystals would react in time, or whether this interface could be grown. Other faces, endings or oxygen contents can give very different values."], "substrate": {"formula": "ZrGe2", "space_group": "Cmcm", "lattice_lengths_A": [3.81, 15.131, 3.762], "face": "(021)", "cells_in_the_ending": 1, "outer_planes_before_relaxing": "Ge, Ge at 0.4 Å, Zr₂ at 1.2 Å, Ge at 2.1 Å", "on_the_relaxed_bare_face": "each element's outermost atom lies at a depth of 0.0 Å for Ge and 1.1 Å for Zr", "bare_work_function_eV": 4.76}, "film": {"formula": "LaMg", "space_group": "Pm-3m", "lattice_lengths_A": [3.963, 3.963, 3.963], "face": "(110)", "cells_in_the_ending": 1, "outer_planes_before_relaxing": "LaMg, LaMg at 2.8 Å", "on_the_relaxed_bare_face": "each element's outermost atom lies at a depth of 0.0 Å for Mg and 0.1 Å for La", "note": "The lattice lengths are the unstrained crystal's, and the bare levels the strained film's.", "bare_work_function_eV": 3.4}, "fit": "3 cells of LaMg(110) on 2 of ZrGe₂(021), with [001] along [100], in 64.4 Å² and 78 atoms; the film is strained by +0.5% and −3.9% in the plane and +1.9% along its normal", "values": {"work_of_separation_J_per_m2": 2.5, "shortest_distance_across_A": 2.67, "contact_potential_eV": -1.35}, "standard_errors": {}, "definitions": {"work_of_separation_J_per_m2": "The energy to part the interface into two relaxed slabs, with the film still strained.", "shortest_distance_across_A": "The shortest distance between an atom of the substrate and one of the film.", "contact_potential_eV": "The film's work function less the substrate's, on the bare faces that join."}, "search": ["the learned potential PET-MAD, with D3's dispersion, relaxed 32 placings, and has a work of separation of 2.63 J/m² for this one", "ZrGe₂ ends, before relaxing and in one cell of its face, in Ge, Ge at 0.4 Å, Zr₂ at 1.2 Å, Ge at 2.1 Å", "LaMg ends, before relaxing and in one cell of its face, in LaMg, LaMg at 2.8 Å"], "other_endings": [], "bonding": "shortest distance across 2.67 Å (Mg–Ge, the film's atom first); contacts within 1.17 times their covalent radii and 0.7 Å of both atoms' shortest: Mg–Ge 9.3 per nm² at 2.67–2.86 Å, La–Ge 10.9 per nm² at 2.93–3.49 Å, Mg–Zr 3.1 per nm² at 3.44 Å, La–Zr 3.1 per nm² at 3.62 Å", "structure": {"cell_A": [[3.81, 0.0, 0.0], [0.0, 16.899, 0.0], [0.0, 0.0, 40.32]], "symbols": "Ge Ge Zr Zr Ge Ge Ge Ge Zr Zr Ge Ge Ge Ge Zr Zr Ge Ge Ge Ge Zr Zr Ge Ge Ge Ge Zr Zr Ge Ge Ge Ge Zr Zr Ge Ge Ge Ge Zr Zr Ge Ge Ge Ge Zr Zr Ge Ge La Mg La Mg La Mg La Mg La Mg La Mg La Mg La Mg La Mg La Mg La Mg La Mg La Mg La Mg La Mg", "substrate_atoms": 48, "positions_from_the_learned_potential_A": [[1.91, 5.06, 7.36], [1.91, 1.16, 7.67], [0.0, 6.88, 8.5], [3.81, 3.27, 8.68], [0.0, 0.45, 9.25], [1.9, 5.3, 9.83], [1.9, 2.88, 10.64], [3.81, 7.99, 11.1], [3.81, 5.2, 11.85], [3.81, 1.48, 12.09], [1.9, 7.15, 12.78], [1.9, 3.71, 13.17], [1.9, 1.31, 14.08], [3.81, 6.32, 14.47], [3.81, 3.53, 15.18], [1.9, 8.28, 15.42], [1.91, 5.49, 16.12], [1.9, 2.11, 16.6], [3.81, 8.13, 17.41], [3.81, 4.63, 17.92], [0.0, 1.8, 18.61], [1.9, 6.62, 18.66], [1.9, 3.83, 19.49], [1.91, 16.82, 19.98], [0.0, 13.51, 7.36], [0.0, 9.61, 7.67], [1.9, 15.32, 8.5], [1.9, 11.72, 8.68], [1.91, 8.9, 9.25], [3.81, 13.75, 9.83], [3.81, 11.33, 10.64], [1.9, 16.44, 11.1], [1.9, 13.65, 11.85], [1.9, 9.93, 12.09], [0.0, 15.6, 12.78], [3.81, 12.16, 13.17], [3.81, 9.76, 14.08], [1.9, 14.77, 14.47], [1.9, 11.99, 15.19], [3.81, 16.74, 15.41], [0.0, 13.94, 16.11], [3.81, 10.51, 16.57], [1.9, 16.64, 17.42], [1.9, 13.1, 17.91], [1.9, 10.28, 18.6], [3.81, 15.12, 18.63], [3.81, 12.24, 19.45], [3.81, 8.45, 19.91], [1.9, 8.18, 32.95], [3.8, 5.37, 32.96], [1.9, 5.37, 30.19], [0.0, 8.19, 30.21], [1.9, 8.19, 27.36], [3.81, 5.37, 27.36], [1.9, 5.66, 24.38], [3.81, 8.53, 24.75], [1.9, 7.97, 22.14], [3.81, 5.19, 21.15], [1.9, 2.55, 32.95], [3.8, 16.63, 32.96], [1.9, 16.64, 30.19], [0.0, 2.56, 30.21], [1.9, 2.56, 27.36], [3.81, 16.64, 27.36], [1.9, 0.05, 24.54], [3.81, 2.89, 24.71], [1.9, 2.31, 22.02], [3.81, 16.44, 21.79], [1.9, 13.82, 32.95], [3.8, 11.0, 32.96], [1.9, 11.01, 30.19], [0.0, 13.82, 30.21], [1.9, 13.82, 27.36], [3.81, 11.01, 27.36], [1.9, 11.28, 24.57], [3.81, 14.13, 24.34], [1.9, 13.67, 21.32], [0.0, 10.69, 21.63]], "relaxed_positions_A": [[1.91, 5.06, 7.36], [1.91, 1.16, 7.67], [0.0, 6.88, 8.5], [3.81, 3.27, 8.68], [0.0, 0.45, 9.25], [1.9, 5.3, 9.83], [1.9, 2.88, 10.64], [3.81, 7.99, 11.1], [3.81, 5.2, 11.85], [3.81, 1.48, 12.09], [1.9, 7.15, 12.78], [1.9, 3.71, 13.17], [1.9, 1.31, 14.08], [3.81, 6.32, 14.47], [3.81, 3.51, 15.19], [1.9, 8.29, 15.43], [1.9, 5.49, 16.13], [1.9, 2.08, 16.61], [3.81, 8.11, 17.43], [3.81, 4.61, 17.89], [-0.0, 1.79, 18.64], [1.9, 6.62, 18.68], [1.9, 3.83, 19.47], [1.9, 16.86, 19.99], [0.0, 13.51, 7.36], [0.0, 9.61, 7.67], [1.9, 15.32, 8.5], [1.9, 11.72, 8.68], [1.91, 8.9, 9.25], [3.81, 13.75, 9.83], [3.81, 11.33, 10.64], [1.9, 16.44, 11.1], [1.9, 13.65, 11.85], [1.9, 9.93, 12.09], [0.0, 15.6, 12.78], [3.81, 12.16, 13.17], [3.81, 9.76, 14.08], [1.9, 14.77, 14.47], [1.9, 11.97, 15.19], [3.81, 16.75, 15.41], [-0.0, 13.94, 16.13], [3.81, 10.52, 16.57], [1.9, 16.61, 17.43], [1.9, 13.09, 17.92], [1.9, 10.27, 18.55], [3.81, 15.14, 18.65], [3.81, 12.25, 19.47], [3.81, 8.54, 19.91], [1.9, 8.28, 33.13], [3.81, 5.46, 33.14], [1.9, 5.47, 30.37], [0.0, 8.29, 30.38], [1.9, 8.29, 27.53], [3.81, 5.47, 27.53], [1.9, 5.45, 24.49], [3.81, 8.34, 24.85], [1.9, 7.95, 22.11], [3.81, 5.16, 21.14], [1.9, 2.65, 33.13], [3.81, 16.73, 33.14], [1.9, 16.74, 30.37], [0.0, 2.65, 30.38], [1.9, 2.65, 27.53], [3.81, 16.73, 27.53], [1.9, -0.13, 24.72], [3.81, 2.65, 24.84], [1.9, 2.38, 22.02], [3.81, 16.46, 21.82], [1.9, 13.91, 33.13], [3.81, 11.1, 33.14], [1.9, 11.1, 30.37], [0.0, 13.92, 30.38], [1.9, 13.92, 27.53], [3.81, 11.1, 27.53], [1.9, 11.15, 24.66], [3.81, 13.96, 24.49], [1.9, 13.68, 21.36], [-0.0, 10.72, 21.7]], "largest_force_eV_per_A": 0.043}, "run_times": ["structure search with the learned potential PET-MAD and D3 (78 atoms): 127 s on 16 vCPUs (AMD EPYC).", "r²SCAN+rVV10 relaxation of a slab in our DFT code, 3 runs (30 to 78 atoms): 49 to 379 s each on 16 vCPUs (Intel Xeon).", "r²SCAN+rVV10 single point of a slab in our DFT code, 3 runs (30 to 78 atoms): 69 to 200 s each on 16 vCPUs (Intel Xeon)."]}